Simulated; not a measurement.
{"formula": "BiIn3S4", "space_group": "Cc", "property": "point defect", "of": {"defect": "Bi vacancy"}, "method": {"name": "HSE06 supercell at one k-point, with the atoms held where r²SCAN+rVV10 left them after a search in PBEsol, and corrected for its size", "program": "VASP 6.6.1, with our DFT code for the band gap and the permittivities, and pydefect 0.10.1 for the correction", "known_error": "This sort of defect wasn't checked systematically, but donors' levels deeper than 0.1 eV were 0.3 eV from measured ones on average, and anion vacancies' 0.5 eV."}, "notes": ["Charges from +1 to −5 were calculated, in a supercell of 48 atoms whose images lie 10.4 Å apart. There, at one mean-value k-point, away from Γ, VASP relaxed 37 defect structures with PBEsol, and then, with r²SCAN+rVV10, the best at each charge that the defect held. A relaxation stops, often at its first step in the second functional, once it is predicted to gain under 4 meV more in the first or 8 meV in the second, and that gain is counted. One that runs out of steps may have up to 50 meV left. The size correction (after Kumagai and Oba) uses a static permittivity of 15 to 21 by axis.", "Only the nearest neighbours are listed, so longer bonds may be left out.", "The remaining notes are on the crystal's structure and ground state.", "With spin–orbit coupling a gap in r²SCAN+rVV10 is usually too narrow, so it needn't be nearer the real one than the gap without."], "caution": "Some of these results are doubtful; see the notes after them.", "structure": {"cell": {"a": 13.401, "b": 7.148, "c": 8.696, "beta": 102.54}, "sites": [["Bi", "4a", 0, 0.0901, 0], ["In", "4a", 0.0297, 0.3911, 0.7802], ["In", "4a", 0.278, 0.0822, 0.6333], ["In", "4a", 0.3022, 0.3843, 0.287], ["S", "4a", 0.1734, 0.3974, 0.6315], ["S", "4a", 0.1995, 0.0974, 0.3321], ["S", "4a", 0.3701, 0.2204, 0.0705], ["S", "4a", 0.453, 0.2276, 0.7365]], "relaxed_in": "r²SCAN+rVV10", "starting_structure": "a calculated one from the Alexandria database"}, "values": {"host_band_gap_eV": 1.2, "stable_charges": [1, -1], "further_charges_may_be_stable": true, "transition_levels": [{"charges": "+1/-1", "above_valence_band_eV": 1.03, "below_conduction_band_eV": 0.17}]}, "ground_state": {"method": "r²SCAN+rVV10", "program": "our DFT code", "energy_above_hull_meV_per_atom": 118, "magnetic_order": "none"}, "notes_on_the_results": {"notes": ["VASP then ran HSE06 on three of the defect's structures and on the perfect cell, with the atoms held. Those are the states that were stable in r²SCAN or might become so, and the hybrid hasn't tested any other charge. The valence-band top is the perfect cell's highest level, moved by r²SCAN's step from its k-point to the true top, and the gap of 1.2 eV is HSE06's by our DFT code. These values leave out spin–orbit coupling, which narrows the ground state's gap by 0.13 eV.", "As the Fermi level rises through the gap, the defect's charge goes from +1 to −1. (+1/−1) lies 1.03 eV above the valence-band top and 0.17 eV below the conduction-band bottom. It takes more than one electron at once (negative U), and there the charge 0 lies 0.16 eV higher by a hydrogen-like estimate.", "Counting from the valence-band top, the study from r²SCAN+rVV10's energies, in the same gap, has (+1/−1) at 0.99 eV.", "At a charge of −1, one In atom nearby moves 1.6 Å, and then has 4 S at 2.78 to 3.19 Å. At a charge of +1, one S atom nearby moves 1.3 Å towards the site, and then has 3 In at 2.49 to 2.81 Å.", "At a charge of +1, −1 and −3 at least one starting structure didn't settle, or rearranged the whole cell, and is left out. At a charge of −3 or above, the vacancy's holes can bond the anions around it in many ways. So further starting structures brought those anions together, or moved one towards the empty site. The most promising new structures, if any, were also relaxed in r²SCAN+rVV10, and count where it finds them clearly lower. A still lower one isn't ruled out.", "The study in r²SCAN has these doubts, which the hybrid hasn't tested. With the Fermi level at the valence-band top, S on Bi's site and a distant vacancy of S together cost 0.9 eV less, so there this vacancy may turn into such a pair.", "The remaining notes are on the crystal's structure and ground state.", "Spin–orbit coupling narrows the gap in r²SCAN+rVV10 little, if at all. In our tests on such compounds of Pb, Bi or Po, that gap was typically 20 to 30% narrower than HSE06's, which may itself be too wide."]}, "run_times": {"this_property": ["Our DFT code, r²SCAN single point, 2 runs (16 atoms): 21 s (30 k-points) and 37 s (120 k-points) on 4 vCPUs (Intel Xeon).", "Our DFT code, r²SCAN single point with band energies, 3 runs (16 atoms): from 15 s (48 k-points, bands at 4 k-points) to 47 s (72 k-points, bands at 22 k-points) on 4 vCPUs, summing to 1.8 min.", "Our DFT code, HSE06 single point with band energies (16 atoms, 36 k-points, bands at 1 k-point): 1.9 min on 16 vCPUs (AMD EPYC).", "Our DFT code, r²SCAN DFPT Γ-point phonons, permittivity and Born charges with their ground state (16 atoms, 72 k-points, 180-point k-mesh for the density and further k-points of its own for the field's response): 5.4 min on 16 vCPUs (Intel Xeon).", "pydefect, finite-size charge corrections, 40 runs: 2 to 3 s each on 4 vCPUs, summing to 82 s.", "Its runs, timed or not, include those on the perfect crystal, and the semilocal search for the defect's structures."]}}